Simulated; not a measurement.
{"formula": "Sr2Au6ZnSn", "space_group": "C2/m", "property": "optical response and colour of a metal", "method": {"name": "r²SCAN", "program": "dft", "known_error": "In our tests on 21 metals, its reflectance near 633 nm missed the measured one by 4 percentage points in the median, but by 19 to 28 in copper, TiN and AuAl₂, and in an earlier test by 38 in VN."}, "notes": ["The spectrum is that of independent particles, without local fields or spin–orbit coupling. The free electrons' damping isn't calculated, but taken as 0.1 eV. The transitions between bands are smeared by 0.1 eV, and their lifetimes, which would smooth peaks and dips, are left out.", "A reflectance is a flat surface's at normal incidence, and the colour is that of its mirror reflection in daylight. They and ε are means over polarisations. The film is free-standing and has that mean ε, and the sunlight is AM1.5G. The sphere is far smaller than the wavelength, and a value for a range is a mean over photon energy.", "r²SCAN puts the filled d bands of Au too high, so any transitions from them begin too low, in a true metal by some tenths of an eV.", "The lowest plasmon is taken as the first energy at which ε₁ rises through zero with an ε₂ under 2, or under 5 if that zero is sharp."], "structure": {"cell": {"a": 13.153, "b": 5.588, "c": 9.101, "beta": 134.01}, "sites": [["Sr", "4i", 0.249, 0, 0.789], ["Au", "4i", 0.2437, 0, 0.3903], ["Au", "8j", 0.0024, 0.2491, 0.7638], ["Zn", "2a", 0, 0, 0], ["Sn", "2d", 0, 0.5, 0.5]], "relaxed_in": "r²SCAN", "starting_structure": "a calculated one from the Alexandria database"}, "values": {"unscreened_plasma_energy_of_free_electrons_eV": 4.07, "least_unscreened_plasma_energy_over_polarisations_eV": 2.94, "polarisation_of_plasmon_and_onset": "in the direction in which the crystal conducts best", "lowest_plasmon_eV": null, "interband_onset_eV": null, "reflectance_percent": {"450 nm": 64, "550 nm": 63, "633 nm": 66, "650 nm": 67}, "permittivity_at_633_nm": {"ε1": -11, "ε2": 15}, "interband_ε2": {"0.5 eV": 78, "0.75 eV": 51, "1 eV": 37, "1.25 eV": 31, "1.5 eV": 24, "2 eV": 14, "3 eV": 5.4, "5 eV": 4.5}, "plasmonic_quality_−ε1/ε2_at_633_nm": 0.74, "colour_CIELAB": {"L*": 84, "a*": 1, "b*": 0, "C*": 1}, "sunlight_absorbed_by_an_opaque_piece_percent": 32, "daylight_through_a_10_nm_film_percent": 31, "width_of_hyperbolic_range_eV": 0.0, "absorption_of_a_small_sphere_in_water_um2_per_um3": {"400 to 700 nm": 25, "700 to 1350 nm": 4.1}, "mean_interband_ε2_from_800_to_2500_nm": 41}, "ground_state": {"method": "r²SCAN", "program": "dft", "energy_above_hull_meV_per_atom": 87, "magnetic_order": "none"}, "notes_on_the_results": {"notes": ["The free electrons' plasma energy is 4.07 eV (5.1 at 12° from c, 3.9 along b and 2.9 at 56° from a). The plasmon is given for light polarised in the direction in which the crystal conducts best. That polarisation's ε₁ first rises through zero at 4.57 eV, but with an ε₂ of 4.1 that is too damped to count as a plasmon. With such a loss a zero counts only if its width is under a fifth of its energy, and this one's width is more than that energy. That polarisation has no plasmon up to 22 eV.", "For light polarised in the direction in which the crystal conducts best, the ε₂ of the transitions between bands is already over 1 at 0.3 eV, the lowest energy that is looked at, so no onset is given.", "At 633 nm, depending on the polarisation, the reflectance runs from 61 to 70%, a contrast of 9 points.", "Between 0.5 and 5 eV, a small sphere of it in water absorbs with its most prominent peak at 3.38 eV, where its cross-section for each volume is 79 μm² per μm³ and ε is −3.0 + 3.2i for the polarisation that absorbs most. The sphere's plasmon needs ε₁ near −3.5 and a small ε₂.", "From 4.57 eV to 5.39 eV, ε₁ is negative for one polarisation and positive for another, and that is the widest of several such stretches. But to count as hyperbolic it has to be larger in size than ε₂ in both, and no such range is 0.05 eV wide. Within that stretch it comes nearest at 5.24 eV, where ε is −0.84 + 4.7i at 55° from a and 0.14 + 4.2i at 11° from c."]}, "run_times": {"this_property": ["r²SCAN single point with independent-particle optics (10 atoms, 256 k-points, 128-point k-mesh for the optics, 159 bands, k·p interpolation between the k-points): 70 s on 16 vCPUs (Intel Xeon)."]}}